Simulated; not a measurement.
{"formula": "Hf2Rh3Ir3", "space_group": "Pmmm", "property": "Mössbauer parameters", "of": {"nucleus": "193Ir"}, "method": {"name": "r²SCAN", "program": "dft", "known_error": "These runs use's own PAW data, which differ from the ground state's."}, "notes": ["Spin–orbit coupling is left out, which can move the gradients at and beside Hf and Ir. In our tests it moved some heavy elements' by next to nothing, and Bi's in Bi₂Se₃ by over half."], "values": {"sites": {"Ir1": {"isomer_shift_mm_per_s": 0.77, "quadrupole_splitting_mm_per_s": -0.92, "Vzz_1e21_V_per_m2": -5.82, "asymmetry": 0.36, "Vzz_axis": "along a"}, "Ir2": {"isomer_shift_mm_per_s": 0.85, "quadrupole_splitting_mm_per_s": -1.02, "Vzz_1e21_V_per_m2": -6.57, "asymmetry": 0.15, "Vzz_axis": "along c"}}, "mean_isomer_shift_mm_per_s": 0.82}, "structure": {"cell": {"a": 3.923, "b": 3.941, "c": 7.847}, "sites": [["Hf", "2q", 0, 0, 0.2494], ["Rh", "1b", 0.5, 0, 0], ["Rh", "1d", 0.5, 0, 0.5], ["Rh", "1e", 0, 0.5, 0], ["Ir", "1g", 0, 0.5, 0.5], ["Ir", "2t", 0.5, 0.5, 0.2505]], "relaxed_in": "r²SCAN", "starting_structure": "a calculated one from the Alexandria database"}, "ground_state": {"method": "r²SCAN", "program": "dft", "energy_above_hull_meV_per_atom": 1, "magnetic_order": "none"}, "notes_on_the_results": {"notes": ["The parameters are for atoms at rest. Velocities are for the γ ray of 73 keV. The splitting has the sign of eQVzz, for the ground level's tabulated quadrupole moment Q of +751 mb (Stone, IAEA, INDC(NDS)-0833, 2021). A site's number counts its element's sites in the structure's order.", "By Löwdin's projections in the DFT code, Ir1's d orbitals hold 7.91 electrons, and dxy + dx²−y² − (dxz + dyz)/2 − dz² is +0.06, with z along the axis of Vzz; Ir2's d orbitals hold 7.93 electrons, and dxy + dx²−y² − (dxz + dyz)/2 − dz² is +0.07, with z along the axis of Vzz. These counts move charge from anions to cations, so they compare only between sites with like neighbours, and to about 0.03 electron. A positive imbalance makes Vzz more positive, but uneven p orbitals, which aren't counted, often outweigh it.", "The isomer shift is against Ir metal, from the density at the nucleus by a straight line that is fitted to the measured shifts of 7 sites. So few sites make the known error itself unsure, and five of them are complex ions, which we calculated in salts of our own choice."]}, "run_times": {"this_property": ["r²SCAN single point with electric field gradients (8 atoms, 3,150 k-points): 78 s on 4 vCPUs (AMD EPYC).", "r²SCAN single point with electric field gradients on a coarser k-mesh as a check (8 atoms, 1,408 k-points): 56 s on 4 vCPUs (Intel Xeon).", "r²SCAN single point (8 atoms, 800 k-points): 57 s on 4 vCPUs (Intel Xeon).", "Together these used 13 vCPU-minutes."]}}